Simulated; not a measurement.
{"formula": "K4B10O15(OH)4", "space_group": "C2/c", "property": "surface energy and band edges", "of": {"face": "(1 1 0)", "termination": "half a plane of O, with H at 0.27 Å, O (out of B2O5) at 0.73 Å, B (out of KB2OH) at 0.98 Å, O (out of 3 O) at 1.60 Å, half a plane of B at 1.81 Å, 2 O (out of 3 O) at 2.09 Å, KBOH (out of KB2OH) at 2.51 Å, B2O4 (out of B2O5) at 3.01 Å, BH at 3.21 Å, B at 3.48 Å, half a plane of O at 3.57 Å and K2BO3 at 3.83 Å beneath it as cut"}, "method": {"name": "r²SCAN on a slab, with HSE06 for the band edges that are marked so", "program": "dft", "known_error": "In our tests on ten faces, ionisation energies were on average 0.4 eV off in HSE06 and 0.8 in r²SCAN, and up to 1.1 and 1.7 too low (MgO), and seven faces' affinities 0.3 and 0.4 eV off on average, and up to 0.9 and 1.2; the surface energy is untested."}, "notes": ["The band edges are the crystal's own, and leave out the face's states in the gap.", "The cut isn't flat, but goes round some atoms.", "The cut breaks 18.9 K–O (2.74 to 3.49 Å) bonds per nm², besides 4.7 H···O (1.70 to 1.81 Å) hydrogen bonds, for the two new faces together.", "The slab is bare and stoichiometric. A learned potential (PET-OMat) chose its cut and starting positions, from which r²SCAN relaxed it, with its middle held. A reconstruction may have been missed.", "The remaining notes are on the crystal's structure and ground state.", "The gap in r²SCAN is typically 20 to 30% too narrow, by our tests."], "caution": "Some of these results are doubtful; see the notes after them.", "values": {"surface_energy_J_per_m2": 0.41, "ionisation_energy_eV": 7.62, "electron_affinity_eV": 1.78, "ionisation_energy_hse06_eV": 8.48, "electron_affinity_hse06_eV": 1.47, "gap_at_face_eV": 4.37, "filled_surface_states_above_valence_top_eV": 1.25, "empty_surface_states_below_conduction_bottom_eV": 0.22, "tensile_surface_stress_averaged_over_directions_N_per_m": 0.1, "outer_atoms_move_out_from_slab_middle_A": {"O": 0.27}}, "structure": {"cell": {"a": 18.021, "b": 6.852, "c": 13.239, "beta": 95.19}, "sites": [["K", "8f", 0.0611, 0.1333, 0.4326], ["K", "8f", 0.2162, 0.3907, 0.347], ["H", "8f", 0.0625, 0.3428, 0.2239], ["H", "8f", 0.1684, 0.0912, 0.8451], ["B", "8f", 0.036, 0.34, 0.83], ["B", "8f", 0.0828, 0.1569, 0.6879], ["B", "8f", 0.109, 0.3909, 0.9977], ["B", "8f", 0.1303, 0.1645, 0.1453], ["B", "8f", 0.2259, 0.4038, 0.0993], ["O", "4e", 0, 0.5392, 0.25], ["O", "8f", 0.019, 0.2063, 0.6299], ["O", "8f", 0.0731, 0.4598, 0.9104], ["O", "8f", 0.0887, 0.2327, 0.0495], ["O", "8f", 0.0939, 0.2267, 0.233], ["O", "8f", 0.0957, 0.2191, 0.7866], ["O", "8f", 0.136, 0.0474, 0.6455], ["O", "8f", 0.1739, 0.4949, 0.0317], ["O", "8f", 0.2049, 0.0123, 0.8883], ["O", "8f", 0.2089, 0.2414, 0.1503]], "relaxed_in": "r²SCAN", "starting_structure": "a measured one from the Crystallography Open Database", "slab": {"atoms": 222, "thickness_A": 19.2, "surface_cell": {"a": 9.64, "b": 13.24, "gamma": 94.9}}}, "ground_state": {"method": "r²SCAN", "program": "dft", "energy_above_hull_meV_per_atom": 0, "magnetic_order": "none"}, "notes_on_the_results": {"notes": ["Relaxing moves H atoms by up to 1.2 Å, so the values are of a face that has rearranged, and may no longer end as it was cut.", "The gap at the face isn't converged with thickness: a thinner slab's is at most 4.05 eV."]}, "run_times": {"this_property": ["The learned potential PET-OMat, first guess at the structure, which DFT may not use (74 atoms): 40 s on 4 vCPUs (AMD EPYC).", "The learned potential PET-OMat, screening and relaxations of candidate slabs, 6 runs: from 10 s (at most 128 atoms) to 19 min (at most 200 atoms, 7 faces) on 16 vCPUs, summing to 38 min.", "r²SCAN relaxation in a fixed cell, 6 runs (cell with vacuum): from 59 s (148 atoms, 4 k-points, 10 steps) to 2.1 min (148 atoms, 6 k-points, 10 steps) on 16 vCPUs, summing to 8.6 min.", "r²SCAN single point, 12 runs: from 8 s (74 atoms, 18 k-points) to 1.8 min (148 atoms, 6 k-points, cell with vacuum) on 16 vCPUs, summing to 7.2 min.", "r²SCAN single point with band energies, 5 runs: from 5 s (74 atoms, 9 k-points, bands at 1 k-point) to 2.0 min (222 atoms, 6 k-points, bands at 14 k-points, cell with vacuum) on 16 vCPUs, summing to 5.6 min.", "HSE06 single point with band energies (74 atoms, 9 k-points, bands at 1 k-point): 15 s on 32 vCPUs (AMD EPYC).", "HSE06 single point, 3 runs (148 atoms, 2 k-points, cell with vacuum): 76 s to 2.2 min each on 16 vCPUs, summing to 5.1 min.", "Together these used 17 vCPU-hours.", "These runs were for 3 cuts of its faces together."]}}